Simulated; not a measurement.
{"property": "energy of a planar fault", "host": "InSb", "host_structure": "zinc-blende", "fault": "inclusion of four hexagonally stacked layers on (1 1 1)", "series": ["The inclusion of four hexagonally stacked layers on (1 1 1) in zinc-blende crystals", "Planar faults in zinc-blende InSb"], "definition": "The energy is the excess over the perfect crystal, for each unit of the fault's area. The energy is the whole inclusion's, with both its faces.", "method": "r²SCAN, with plane waves and PAW, in a periodic cell of 32 atoms with no vacuum, and one fault in its 61 Å. The stacking defines the structure, so none was searched for. The atoms and the cell relaxed along the normal, keeping the threefold symmetry. The plane waves faded out smoothly about a cutoff of 360 eV, with Gaussian smearing of 0.01 eV, and energies are taken to zero width. It was relaxed on 6×6×1 k-points, and its energy is on 10×10×1. The DFT code's search for lower electronic states ran on each final structure, and included magnetic ones. HSE06, PBEsol and LDA repeated it as single points on r²SCAN's structures, at 300, 300 and 300 eV. The structures were scaled by 0.995 for PBEsol and 0.984 for LDA, which brings the pure host to that functional's own volume. HSE06 took the coarser mesh, and its energies add r²SCAN's change from that to the finer one. TASK gave band edges alone. There is no spin–orbit coupling, and no vibration or temperature. Neighbours are listed out to 3.46 Å, or to 1.22 times the nearest one's distance if that is more.", "known_errors": "Against measured intrinsic, I2 and single Shockley faults in 20 semiconductors, the median error was 10% (6 mJ/m²) in r²SCAN, 11% in HSE06, 18% in PBEsol and 29% in LDA. r²SCAN missed by a factor of 1.7 to 4.6 in ZnO, where it was low, and in GaN, InN, BeO, ZnS and ZnSe, where it was high. Other stackings' energies weren't checked. Cells half as long again moved 14 faults' energies by 1.2 mJ/m² (0.5%) on average, and at most by 9 (2.5%).", "doubts": ["Some of these results are doubtful; see the notes after them."], "fault_energy_mJ_per_m2": {"r2SCAN": 68.4, "HSE06": 64.3, "PBEsol": 70.2, "LDA": 76.2}, "agreement": "The methods agree on the sign. They span 11.9, or 17% of their mean size.", "band_edges": {"about": "These are one-electron levels of the repeated cell, with no exciton. Each shift is from the perfect crystal's edge, aligned by the atoms' potentials midway between faults, and a narrowing over the gap means that the bands overlap. r²SCAN looked for the edges at the crystal's valleys and along lines of the plane's zone, and the other functionals took its best k-points, which are in the cell's first two reciprocal vectors. A share is a level's within 8 Å of a fault's middle, where 25% of the atoms lie. A level that the fault binds weakly or repels depends on the faults' spacing, and on the field that their steps of potential leave between them. A shift away from the gap comes from the repetition, and a lone fault has none. Against 12 measured falls of an exciton's energy at stacking faults, HSE06's narrowing had a median error of 23% (0.03 eV). It was within 15% for six of seven faults in 4H-SiC and 78% too large for the (4,1) fault, and 31 to 52% too small in GaN, ZnO and GaAs. Other boundaries' levels weren't checked. Cells half as long again moved five narrowings by 0.02 eV (14%) on average, and more than doubled 3C-SiC's, which is polar.", "HSE06": {"perfect_gap_eV": 0.251, "narrowing_eV": 0.003, "last_filled_level": {"shift_eV": 0.018, "share_near_a_fault": 0.57, "k_in_the_plane": [0.0, 0.0]}, "first_empty_level": {"shift_eV": 0.015, "share_near_a_fault": 0.22, "k_in_the_plane": [0.0, 0.0]}}, "TASK": {"perfect_gap_eV": 0.391, "narrowing_eV": 0.005, "last_filled_level": {"shift_eV": 0.02, "share_near_a_fault": 0.51, "k_in_the_plane": [0.0, 0.0]}, "first_empty_level": {"shift_eV": 0.015, "share_near_a_fault": 0.22, "k_in_the_plane": [0.0, 0.0]}}, "agreement_on_the_narrowing": "Every method is within 0.01 of zero."}, "rise_in_an_electron's_potential_energy_across_the_fault_towards_the_cation_face_eV": {"r2SCAN": -0.001, "HSE06": 0.004, "PBEsol": -0.01, "LDA": -0.015}, "at_the_fault_r2SCAN": {"energy_for_each_cell_of_the_plane_meV": 79.5, "area_of_that_cell_ang2": 18.61, "on_the_coarser_mesh_mJ_per_m2": 66.0, "expansion_along_the_normal_ang": 0.05, "before_relaxing_mJ_per_m2": 69.6, "layers_by_cubic_or_hexagonal_stacking": "cccccchhhhcccccc", "nearest_inequivalent_atoms": [{"element": "Sb", "height_ang": -4.28, "stacking": "hexagonal", "neighbours_ang": "3 In at 2.841, 1 In at 2.850", "bader_charge_e": -0.55}, {"element": "In", "height_ang": -3.32, "stacking": "hexagonal", "neighbours_ang": "3 Sb at 2.841, 1 Sb at 2.848", "bader_charge_e": 0.55}, {"element": "Sb", "height_ang": -0.48, "stacking": "hexagonal", "neighbours_ang": "3 In at 2.841, 1 In at 2.848", "bader_charge_e": -0.55}, {"element": "In", "height_ang": 0.48, "stacking": "hexagonal", "neighbours_ang": "3 Sb at 2.841, 1 Sb at 2.848", "bader_charge_e": 0.55}, {"element": "Sb", "height_ang": 3.32, "stacking": "hexagonal", "neighbours_ang": "3 In at 2.841, 1 In at 2.848", "bader_charge_e": -0.55}, {"element": "In", "height_ang": 4.28, "stacking": "hexagonal", "neighbours_ang": "3 Sb at 2.841, 1 Sb at 2.849", "bader_charge_e": 0.54}]}, "perfect_crystal_r2SCAN": {"space_group": "F-43m (216)", "unstrained_cell_to_which_the_indices_refer": {"a_ang": 6.555, "b_ang": 6.555, "c_ang": 6.555, "alpha": 90.0, "beta": 90.0, "gamma": 90.0}, "bulk_modulus_at_fixed_shape_and_sites_GPa": 43, "unstrained_gap_eV": 0.03, "atoms": [{"element": "Sb", "neighbours_ang": "4 In at 2.839", "bader_charge_e": -0.54}, {"element": "In", "neighbours_ang": "4 Sb at 2.839", "bader_charge_e": 0.54}]}, "structure_r2SCAN": {"space_group": "P3m1 (156)", "cell_ang": [[4.635, 0.0, 0.0], [2.318, 4.014, 0.0], [0.0, 0.0, 60.605]], "atoms_ang": ["In 0.000 0.000 -0.026", "Sb 0.000 0.000 2.813", "In 4.635 2.676 3.757", "Sb 4.635 2.676 6.597", "In 2.318 1.338 7.541", "Sb 2.318 1.338 10.380", "In 0.000 0.000 11.325", "Sb 0.000 0.000 14.164", "In 4.635 2.676 15.109", "Sb 4.635 2.676 17.948", "In 2.318 1.338 18.892", "Sb 2.318 1.338 21.730", "In 0.000 0.000 22.680", "Sb 0.000 0.000 25.530", "In 2.318 1.338 26.482", "Sb 2.318 1.338 29.330", "In 0.000 0.000 30.282", "Sb 0.000 0.000 33.130", "In 2.318 1.338 34.082", "Sb 2.318 1.338 36.932", "In 0.000 0.000 37.879", "Sb 0.000 0.000 40.716", "In 4.635 2.676 41.661", "Sb 4.635 2.676 44.500", "In 2.318 1.338 45.444", "Sb 2.318 1.338 48.283", "In 0.000 0.000 49.228", "Sb 0.000 0.000 52.067", "In 4.635 2.676 53.011", "Sb 4.635 2.676 55.851", "In 2.318 1.338 56.795", "Sb 2.318 1.338 59.634"]}, "notes_on_the_results": {"doubts": ["In HSE06 the DFT code warned of gap_may_close. That is a numerical caution on a cell with little or no gap, and not a finding."]}, "run_times": ["r²SCAN relaxation of the perfect crystal, in the DFT code (2 atoms): 9 s on 8 vCPUs (AMD EPYC).", "r²SCAN relaxation of a fault, with single points of it and of the perfect crystal, in the DFT code (32 atoms): 339 s on 16 vCPUs (Intel Xeon).", "HSE06 single points on r²SCAN's structures, in the DFT code (32 atoms): 1,141 s on 16 vCPUs (Intel Xeon).", "PBEsol search for the perfect crystal's volume, in the DFT code (2 atoms): 16 s on 8 vCPUs (Intel Xeon).", "PBEsol single points on r²SCAN's structures, in the DFT code (32 atoms): 185 s on 16 vCPUs (Intel Xeon 6975P-C).", "LDA search for the perfect crystal's volume, in the DFT code (2 atoms): 14 s on 8 vCPUs (Intel Xeon).", "LDA single points on r²SCAN's structures, in the DFT code (32 atoms): 159 s on 16 vCPUs (Intel Xeon 6975P-C).", "TASK single points on r²SCAN's structures, in the DFT code (32 atoms): 672 s on 16 vCPUs (Intel Xeon)."]}